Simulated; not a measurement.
{"formula": "Sr3Ag2Si4", "space_group": "C2/m", "property": "plasma frequency and Fermi velocity", "method": {"name": "r²SCAN", "program": "The DFT code and BoltzTraP2 26.3.1", "known_error": "In our tests on 28 metals, its plasma frequencies missed the measured ones by 13% in the median and were mostly too high, most of all in the magnets Fe and FeSn, at 1.7 and 2.6 times the measured."}, "notes": ["BoltzTraP2 interpolated the bands from 760 irreducible k-points. The sums over the Fermi surface are at 300 K, without spin–orbit coupling. The plasma frequency is Drude's, unscreened. All electrons are taken to have one mean free path λ, which isn't calculated. Correlations that make electrons heavier are left out."], "structure": {"cell": {"a": 11.978, "b": 4.182, "c": 8.845, "beta": 97.58}, "sites": [["Sr", "2a", 0, 0, 0], ["Sr", "4i", 0.3341, 0, 0.3322], ["Ag", "4i", 0.389, 0, 0.7225], ["Si", "4i", 0.0507, 0, 0.3976], ["Si", "4i", 0.2787, 0, 0.9441]], "relaxed_in": "r²SCAN", "starting_structure": "a calculated one from the Alexandria database"}, "values": {"plasma_frequency_eV": 3.04, "rms_fermi_velocity_1e5_m_per_s": 4.48, "resistivity_times_mean_free_path_1e-16_ohm_m2": 27.0, "lowest_plasma_frequency_eV": 1.66, "highest_plasma_frequency_eV": 4.22, "resistivity_times_mean_free_path_along_best_axis_1e-16_ohm_m2": 15.5, "resistivity_times_mean_free_path_along_worst_axis_1e-16_ohm_m2": 70.4}, "ground_state": {"method": "r²SCAN", "program": "dft", "energy_above_hull_meV_per_atom": 53, "magnetic_order": "none"}, "notes_on_the_results": {"notes": ["The plasma frequency is 4.22 eV along b, 2.66 at 2° from [10−1] and 1.66 at 15° from [101], with a root mean square of 3.04. On their own k-mesh, these sums have 0.43 states per eV and atom at the Fermi level.", "The resistivity times λ is 15.5 × 10⁻¹⁶ Ω m² along b, 30.9 at 4° from [10−1] and 70.4 at 21° from [101], with a harmonic mean of 27.0."]}, "run_times": {"this_property": ["r²SCAN single point with band energies, 5 runs (9 atoms, 225 k-points): from 10 s (bands at 112 k-points) to 18 s (bands at 760 k-points) on 16 vCPUs (AMD EPYC), summing to 69 s.", "BoltzTraP2, band interpolation and Boltzmann transport, 3 runs (9 atoms, 4 bands): from 3 s (282 irreducible k-points) to 4 s (760 irreducible k-points) on 4 vCPUs (Intel Xeon), summing to 11 s.", "Together these used 19 vCPU-minutes."]}}